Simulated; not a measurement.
{"material": "amorphous SiO₂/largely crystalline HfO₂ with an oxide layer of 75% B and 25% Sn", "family": "dipole layers between amorphous silica and largely crystalline hafnia", "design": {"dopant": "Sn", "codopant": "B", "share": 75}, "added_cations_1e14_per_cm2": {"B": 5.44, "Sn": 1.81}, "method": "Learned potentials made this structure. NEP89 quenched the two films, and PET-MAD relaxed them, and then, with every mass set to 25 u, melted the middle of the stack at 5000 K, held it at 3200 K for 4.5 ps, cooled it to 1400 K in 9 ps and then to 100 K, and relaxed it. r²SCAN at 500 eV (PAW, Γ point, dipole correction) then relaxed it for up to 12 steps, towards 0.12 eV/Å. Atoms tagged 0 stayed where the potentials put them, and those tagged 2 moved as one body. The undoped stacks' and crystalline oxides' values were calculated beforehand in the DFT code, with the same PAW files. A threshold shift is the vacuum step of a blank, which is the same stack with a layer of HfO₂, less this stack's.", "check_against_measurements": "This method missed its check: for six elements, differences between mean shifts were 0.32 V off, where 0.25 was allowed and predicting no change gives 0.44. That supports a large change's direction, and not its size. The other quantities are unchecked. No measured shift was compared for B. No measured shift was compared for Sn.", "limits": "There is no silicon channel, gate metal or fixed charge, and the layer was put at the interface by hand. The potentials have no explicit long-range electrostatics. PET-MAD's energies favour large dipoles more than r²SCAN's do, so it probably exaggerates differences between layers. The slab's free faces can set its gap. The melt's height is fixed by an assumed volume for each oxide, which the added thickness mostly repeats.", "note": "This is one small glass. Its step scatters from glass to glass by 0.6 to 1.2 V, depending on the layer, so only the mean of many is a prediction. A state's shares are as the DFT code divides it among the atoms, and another division would give other shares.", "zero_of_the_shifts": "The blank only adds HfO₂ to HfO₂, which should shift nothing, yet its vacuum step lies 0.26 ± 0.05 V from that of the stack with no layer, for an unknown cause. So the zero of these shifts is unsure by about that much, and those from the blank were mostly more negative than the measured ones. This layer's mean shift is negative from the blank and positive from the stack with no layer, so the calculation doesn't show which way it moves a threshold.", "threshold_shift_of_all_cells_V": {"mean": -0.013, "standard_error": 0.08, "cells": 111, "mean_from_the_stack_with_no_layer": 0.24}, "r2SCAN": {"vacuum_step_hafnia_less_silica_eV": -2.413, "slab_gap_eV": 3.768, "highest_filled_state_shares": {"O": 0.96, "Si": 0.03, "Hf": 0.0, "B": 0.01, "Sn": 0.0}, "lowest_empty_state_shares": {"O": 0.52, "Si": 0.01, "Hf": 0.2, "B": 0.03, "Sn": 0.24}, "threshold_shift_V": 0.486, "largest_force_left_eV_per_angstrom": 0.075, "dopants": {"B": {"effective_coordination_number": 2.97, "oxygen_bond_angstrom": 1.371, "share_of_its_oxygens_on_Si": 0.25, "share_of_its_oxygens_on_Hf": 0.5}, "Sn": {"effective_coordination_number": 4.67, "oxygen_bond_angstrom": 1.997, "share_of_its_oxygens_on_Si": 0.38, "share_of_its_oxygens_on_Hf": 0.25}}, "Si_O_Si_bridges": 44, "oxygens_on_one_Si": 8, "O_O_bonds": 0}, "structure_from_the_learned_potentials": {"cell_angstrom": [10.5, 10.5, 29.0], "elements": "O O O O Si O O Si Si Si O O Si O O O O Si Si O O O O O Si Si O Si O O O O O Si Si Si O Si Si Si Si O O O O O O Si O O O O O O O O O O Si Si Si O O Si O O Si O O O Si O O O O O Hf O O Hf O O O O Hf O O O O O O O Hf O Hf O Hf O O Hf O O Hf Hf Hf Hf O Hf Hf O O Hf O O Hf O O O O O O Hf Hf O Hf O O O O O Hf Hf Hf O O Hf O Hf O O Hf O O O O B O O O O O O O O O Sn B B Sn B O B O O B", "tags": "101101000001100010010001011001010111111110001101100101011110111010010001211112222122122111112211122211121112211212122121211121121212222212211222111111111111111111111", "positions_angstrom": [[2.612, 6.99, 10.167], [8.428, 9.501, 7.494], [1.245, 2.568, 9.69], [4.374, 4.544, 13.862], [6.46, 1.243, 6.018], [7.281, 7.094, 12.218], [7.334, 5.438, 5.735], [0.918, 10.482, 6.532], [5.293, 10.36, 8.262], [8.407, 6.592, 6.193], [3.147, 2.494, 6.101], [9.529, 4.781, 12.756], [6.6, 8.103, 11.146], [2.041, 4.934, 6.071], [6.105, 4.55, 7.984], [6.341, 0.931, 7.61], [5.095, 10.401, 9.841], [0.314, 2.493, 8.344], [7.405, 8.448, 8.19], [1.874, 10.034, 10.1], [0.814, 1.424, 7.254], [8.409, 8.034, 5.362], [5.873, 8.886, 7.801], [4.583, 5.175, 10.182], [0.693, 5.272, 6.939], [5.092, 10.448, 11.463], [5.416, 1.447, 11.952], [3.574, 0.929, 6.146], [9.287, 2.164, 8.738], [5.42, 2.801, 9.763], [3.861, 0.274, 7.622], [3.661, 9.975, 12.051], [2.281, 0.068, 5.634], [0.551, 9.512, 9.325], [0.661, 8.128, 13.598], [0.418, 5.248, 12.196], [7.573, 5.544, 14.424], [1.095, 6.69, 9.684], [9.078, 1.351, 10.13], [6.927, 6.881, 13.821], [2.11, 10.245, 11.688], [7.872, 6.982, 7.685], [10.147, 10.115, 5.583], [5.003, 0.852, 5.348], [6.285, 9.473, 11.968], [0.195, 8.02, 9.78], [0.218, 3.897, 7.603], [6.371, 2.38, 11.02], [1.776, 1.299, 12.018], [9.927, 5.966, 6.168], [1.153, 6.205, 8.166], [5.142, 7.597, 10.65], [7.592, 0.254, 5.357], [1.16, 9.212, 12.491], [3.555, 4.084, 8.111], [7.522, 1.327, 10.481], [0.843, 6.601, 13.042], [7.04, 3.626, 11.76], [0.96, 2.507, 11.313], [6.264, 4.364, 6.353], [3.983, 6.501, 10.852], [9.803, 10.425, 9.836], [0.348, 5.628, 10.621], [4.898, 4.13, 9.025], [9.86, 2.108, 11.366], [6.743, 2.852, 5.903], [3.355, 4.049, 6.486], [1.334, 3.866, 12.124], [0.94, 9.397, 7.736], [4.732, 4.597, 5.797], [8.635, 9.6, 5.885], [7.493, 8.397, 9.82], [4.579, 9.512, 21.837], [1.559, 8.428, 14.928], [9.629, 8.498, 14.031], [8.848, 4.352, 16.947], [0.333, 4.152, 17.156], [7.348, 0.766, 23.597], [2.05, 9.51, 21.631], [0.808, 2.512, 23.219], [7.348, 7.768, 23.608], [10.176, 6.267, 16.884], [7.348, 4.261, 23.603], [4.905, 4.266, 23.645], [4.24, 0.741, 17.955], [4.904, 7.76, 23.648], [4.584, 2.514, 21.832], [8.652, 7.668, 19.957], [8.279, 0.874, 19.962], [8.016, 1.814, 17.584], [0.625, 0.998, 15.329], [0.601, 0.584, 19.744], [6.053, 2.513, 23.226], [9.826, 9.512, 21.84], [4.327, 4.064, 18.049], [6.773, 2.654, 14.356], [7.215, 2.68, 19.37], [4.906, 0.765, 23.648], [7.299, 6.021, 21.648], [6.052, 9.512, 23.229], [3.122, 5.652, 17.81], [3.173, 7.832, 20.039], [9.577, 0.643, 18.374], [0.803, 6.013, 23.222], [1.731, 2.441, 19.515], [1.916, 9.41, 19.541], [2.789, 9.732, 17.794], [3.465, 7.763, 22.116], [6.048, 6.014, 23.229], [3.284, 4.208, 20.009], [0.239, 9.585, 17.515], [8.712, 7.764, 22.13], [2.918, 2.503, 17.896], [7.298, 9.514, 21.644], [9.658, 7.896, 18.15], [4.582, 6.015, 21.829], [10.16, 4.266, 23.65], [8.386, 4.246, 20.002], [2.101, 7.766, 23.595], [5.577, 1.104, 16.174], [9.828, 6.016, 21.836], [2.233, 6.044, 19.494], [6.971, 9.224, 19.602], [3.16, 0.758, 19.901], [3.468, 4.264, 22.114], [5.362, 2.254, 18.827], [5.556, 10.076, 18.687], [2.055, 2.515, 21.631], [6.025, 7.528, 19.625], [2.101, 4.26, 23.588], [7.239, 6.016, 19.554], [3.47, 0.763, 22.114], [8.716, 4.265, 22.128], [10.161, 0.764, 23.648], [9.831, 2.516, 21.836], [0.806, 9.51, 23.221], [0.804, 7.621, 19.224], [8.718, 0.764, 22.126], [2.101, 0.761, 23.585], [8.015, 6.535, 17.653], [1.685, 10.019, 16.036], [2.052, 6.019, 21.635], [10.159, 7.761, 23.652], [7.303, 2.519, 21.642], [3.66, 6.192, 12.398], [4.529, 3.65, 14.873], [4.166, 2.345, 14.568], [8.339, 9.448, 18.121], [9.301, 2.426, 14.744], [4.82, 3.98, 16.158], [0.173, 2.328, 18.006], [6.131, 4.565, 18.83], [3.469, 0.452, 15.794], [0.87, 3.372, 15.443], [5.311, 6.772, 13.956], [7.578, 1.444, 15.626], [8.486, 9.002, 14.628], [4.46, 5.83, 13.449], [8.036, 3.851, 13.483], [0.137, 2.255, 15.117], [0.918, 4.47, 19.086], [8.891, 5.687, 17.029], [7.369, 8.214, 14.653], [8.472, 10.219, 15.261], [4.441, 1.325, 15.384]]}, "structure_after_r2SCAN": {"cell_angstrom": [10.5, 10.5, 29.0], "elements": "O O O O Si O O Si Si Si O O Si O O O O Si Si O O O O O Si Si O Si O O O O O Si Si Si O Si Si Si Si O O O O O O Si O O O O O O O O O O Si Si Si O O Si O O Si O O O Si O O O O O Hf O O Hf O O O O Hf O O O O O O O Hf O Hf O Hf O O Hf O O Hf Hf Hf Hf O Hf Hf O O Hf O O Hf O O O O O O Hf Hf O Hf O O O O O Hf Hf Hf O O Hf O Hf O O Hf O O O O B O O O O O O O O O Sn B B Sn B O B O O B", "tags": "101101000001100010010001011001010111111110001101100101011110111010010001211112222122122111112211122211121112211212122121211121121212222212211222111111111111111111111", "positions_angstrom": [[2.553, 6.939, 10.22], [8.428, 9.501, 7.494], [1.268, 2.517, 9.671], [4.256, 4.303, 13.698], [6.46, 1.243, 6.018], [7.186, 6.975, 12.18], [7.334, 5.438, 5.735], [0.918, 10.482, 6.532], [5.293, 10.36, 8.262], [8.407, 6.592, 6.193], [3.147, 2.494, 6.101], [9.501, 4.6, 12.657], [6.557, 8.043, 11.128], [2.041, 4.934, 6.071], [6.105, 4.55, 7.984], [6.341, 0.931, 7.61], [5.093, 10.386, 9.844], [0.314, 2.493, 8.344], [7.405, 8.448, 8.19], [1.873, 9.978, 10.091], [0.814, 1.424, 7.254], [8.409, 8.034, 5.362], [5.873, 8.886, 7.801], [4.583, 5.167, 10.189], [0.693, 5.272, 6.939], [5.086, 10.391, 11.459], [5.432, 1.382, 11.956], [3.574, 0.929, 6.146], [9.287, 2.164, 8.738], [5.412, 2.798, 9.777], [3.861, 0.274, 7.622], [3.655, 9.914, 12.052], [2.281, 0.068, 5.634], [0.54, 9.481, 9.315], [0.552, 8.024, 13.472], [0.354, 5.14, 12.094], [7.727, 5.487, 14.402], [1.052, 6.653, 9.682], [9.079, 1.324, 10.109], [6.909, 6.717, 13.784], [2.105, 10.189, 11.673], [7.872, 6.982, 7.685], [10.147, 10.115, 5.583], [5.003, 0.852, 5.348], [6.274, 9.409, 11.975], [0.17, 7.994, 9.79], [0.218, 3.897, 7.603], [6.36, 2.331, 11.013], [1.784, 1.243, 12.01], [9.927, 5.966, 6.168], [1.153, 6.205, 8.166], [5.077, 7.598, 10.639], [7.592, 0.254, 5.357], [1.137, 9.166, 12.477], [3.555, 4.084, 8.111], [7.524, 1.301, 10.47], [0.725, 6.522, 12.905], [7.006, 3.542, 11.827], [0.976, 2.445, 11.286], [6.264, 4.364, 6.353], [3.948, 6.472, 10.859], [9.791, 10.393, 9.812], [0.271, 5.539, 10.53], [4.898, 4.13, 9.025], [9.881, 2.046, 11.347], [6.743, 2.852, 5.903], [3.355, 4.049, 6.486], [1.349, 3.824, 12.06], [0.94, 9.397, 7.736], [4.732, 4.597, 5.797], [8.635, 9.6, 5.885], [7.47, 8.362, 9.825], [4.352, 9.068, 21.637], [1.442, 8.158, 14.832], [9.531, 8.447, 13.911], [8.992, 3.881, 16.717], [0.549, 3.755, 16.997], [7.121, 0.322, 23.397], [1.823, 9.066, 21.431], [0.581, 2.068, 23.019], [7.121, 7.324, 23.408], [10.198, 5.853, 16.813], [7.12, 3.817, 23.403], [4.678, 3.822, 23.445], [4.03, 0.371, 17.779], [4.677, 7.316, 23.448], [4.356, 2.07, 21.632], [8.425, 7.248, 19.769], [8.071, 0.45, 19.76], [7.779, 1.481, 17.448], [0.375, 0.622, 15.124], [0.319, 0.104, 19.577], [5.826, 2.069, 23.026], [9.599, 9.068, 21.64], [4.051, 3.665, 17.907], [6.636, 2.809, 14.565], [6.961, 2.259, 19.201], [4.679, 0.321, 23.448], [7.072, 5.577, 21.448], [5.824, 9.068, 23.029], [2.346, 4.922, 17.491], [2.925, 7.334, 19.812], [9.34, 0.236, 18.133], [0.576, 5.569, 23.022], [1.391, 1.888, 19.363], [1.71, 8.951, 19.333], [2.64, 9.33, 17.617], [3.238, 7.319, 21.917], [5.82, 5.57, 23.029], [3.195, 3.999, 19.818], [0.087, 9.166, 17.378], [8.485, 7.32, 21.93], [2.64, 2.115, 17.781], [7.07, 9.07, 21.444], [9.472, 7.466, 17.973], [4.355, 5.571, 21.629], [9.933, 3.822, 23.45], [8.132, 3.8, 19.816], [1.874, 7.322, 23.395], [5.4, 0.759, 15.962], [9.601, 5.572, 21.636], [1.859, 5.559, 19.339], [6.777, 8.799, 19.384], [2.917, 0.306, 19.726], [3.241, 3.82, 21.914], [5.067, 1.928, 18.636], [5.4, 9.817, 18.588], [1.828, 2.071, 21.431], [5.829, 7.108, 19.308], [1.874, 3.816, 23.388], [7.042, 5.58, 19.317], [3.243, 0.319, 21.914], [8.489, 3.821, 21.928], [9.934, 0.32, 23.448], [9.603, 2.072, 21.636], [0.579, 9.066, 23.021], [0.531, 7.208, 19.153], [8.491, 0.32, 21.926], [1.874, 0.317, 23.385], [7.988, 5.987, 17.492], [1.492, 9.735, 15.913], [1.825, 5.575, 21.435], [9.932, 7.317, 23.452], [7.076, 2.075, 21.442], [3.658, 6.15, 12.409], [4.363, 3.37, 14.681], [4.074, 2.051, 14.34], [8.134, 9.007, 17.904], [9.126, 2.114, 14.45], [4.45, 3.672, 16.01], [0.034, 1.839, 17.75], [5.911, 4.17, 18.575], [3.233, 0.256, 15.665], [0.732, 2.963, 15.218], [5.331, 6.438, 14.023], [7.364, 1.284, 15.476], [8.378, 8.891, 14.539], [4.426, 5.618, 13.408], [8.035, 3.734, 13.511], [-0.057, 1.898, 14.883], [0.63, 3.869, 19.165], [8.948, 5.191, 16.879], [7.284, 8.081, 14.594], [8.321, 10.084, 15.224], [4.26, 1.049, 15.204]]}, "run_times": ["melt and quench of 2 cells with the learned potential PET-MAD, 64 runs (165 atoms): 3,891 to 7,274 s each on 4 vCPUs (AMD EPYC).", "r²SCAN relaxation, 127 runs (165 atoms): 132 to 909 s each on 16 vCPUs (AMD EPYC, Intel Xeon).", "HSE06 single point, 4 runs (165 atoms): 714 to 772 s each on 16 vCPUs (Intel Xeon)."]}